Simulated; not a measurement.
{"formula": "In6TeO12", "space_group": "R-3", "property": "self-trapping of a carrier as a small polaron", "of": {"carrier": "electron"}, "method": {"name": "r²SCAN supercell at one k-point, searched from several distortions in PBEsol, with the carrier's self-interaction avoided by taking its energy from an orbital of the distorted, neutral cell and its forces from a run with a twentieth of it, and corrected for the cell's size", "program": "VASP 6.6.1, with our DFT code for the permittivities, and pydefect 0.10.1 for the correction", "known_error": "In 34 cases in oxides and halides, of which only three were free holes, it agreed with measurement on whether a carrier traps itself."}, "notes": ["A starting distortion around a single atom was calculated for In and Te, and for no other element.", "The values leave out spin–orbit coupling.", "The remaining notes are on the crystal's structure and ground state.", "The gap of an oxide of Zn, Cd, In or tetravalent Sn in r²SCAN is often half the real one."], "values": {"trapping_energy_eV": 0.0}, "structure": {"cell": {"a": 9.479, "c": 9.016}, "sites": [["In", "18f", 0.0361, 0.2507, 0.6447], ["Te", "3a", 0, 0, 0], ["O", "18f", 0.0221, 0.2207, 0.3962], ["O", "18f", 0.0272, 0.1839, 0.8842]], "relaxed_in": "r²SCAN", "starting_structure": "a calculated one from the Materials Project"}, "ground_state": {"method": "r²SCAN", "program": "our DFT code", "energy_above_hull_meV_per_atom": 4, "magnetic_order": "none"}, "notes_on_the_results": {"notes": ["The supercell has 76 atoms, and its images lie 9.5 Å apart. In that cell, at one mean-value k-point, away from Γ, VASP relaxed three starting distortions with PBEsol, in which none bound the electron, and then the likeliest that hadn't stayed localised with r²SCAN. In r²SCAN, at that k-point, the undistorted cell's lowest empty orbital is 50% on O, 40% on In and 9% on Te, counting only what lies within spheres about the atoms, which would miss much of it if it is s-like.", "No self-trapped electron was found. Held on and around one Te (one with 6 O neighbours), it costs 0.9 eV more than a free one in PBEsol. From the likeliest other starting structure it spread too far to count as localised in both functionals, even when the forces that it exerts on the atoms were artificially increased. So the trapping energy is given as 0. A large polaron, wider than the cell, isn't ruled out."]}, "run_times": {"this_property": ["Our DFT code, r²SCAN DFPT Γ-point phonons, permittivity and Born charges with their ground state (19 atoms, 81 k-points, further k-points of its own for the field's response): 58 s on 16 vCPUs (AMD EPYC).", "pydefect, finite-size charge corrections, 2 runs: 3 to 4 s each on 4 vCPUs (AMD EPYC)."]}}